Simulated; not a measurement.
{"material": "amorphous Sc₂O₃ on monolayer MoS₂", "family": "amorphous insulators on monolayer channels", "design": {"channel": "MoS2", "host": "Sc", "guest": null, "share": 0.2, "nitrogen": 0}, "what": "one periodic stack of amorphous Sc₂O₃ and monolayer MoS₂, with two interfaces", "formula": "Mo12Sc46H8O73S24", "method": "A stack is periodic, with one perfect trigonal prismatic sheet of 12 formula units between the two faces of a film of the insulator. The film was melted and quenched alone by the learned potential PET-MAD, with every mass set to 25 u, and four hydrogens on each face, which extra anions balance (two H₂O in an oxide). Restraints kept it within 21 Å, the anions apart, and each hydrogen on an anion near its face. That potential, with D3's dispersion, laid the sheet on the film and set the stack's height. Then r²SCAN+rVV10 relaxed its atoms for up to about eight steps at Γ, and r²SCAN at one other k-point lined up the sheet and the film's middle by the potentials at their atoms. The insulator's edges are medians over 6 cells of the glass alone, which PET-MAD quenched and r²SCAN relaxed. They are from PBE0 with 1/ε∞ of exact exchange, in one snapshot of PET-MAD's zero-point and 300 K vibrations. The sheet is cut from the 2H crystal, as r²SCAN+rVV10 relaxes that. Its edges are the free sheet's in HSE06, each moved as spin–orbit coupling moves r²SCAN's. The code is our DFT code, but for the crystal, the spin–orbit shifts and the glass's ε∞, which are VASP's.", "check_against_measurements": {"summary": "This method failed its check, against 20 barriers for holes by photoemission on MoS₂ and WS₂ of one or more layers. A change of insulator was 1.31 eV off (root mean square), where 0.5 was allowed and predicting no change gives 1.28. The values were 1.0 eV off, and the worst, one each of TiO₂ and ZnO, 2.5 eV. Three changes of channel on silica were 0.95 eV off, against 0.57. Six conduction edges by internal photoemission were from 0.4 eV too low to 1.4 eV too high. These figures are from before hydrogen was tethered to the anions in the melt. The channel's gap, which the barrier for electrons subtracts, is unchecked, as are the density, the permittivity and the bonds.", "properties": {}}, "caveats": ["The barriers rest on the dipoles of the film's faces, which the potential and the assumed amount of hydrogen set, and the standard errors leave that out. The potential feels no long-range field, and nothing keeps a film unpolarised. So a stack's barriers are for the film's middle, between faces whose own can differ by 2 eV. An insulator that is grown on a sheet may meet it quite differently, and its screening of the sheet's gap isn't included.", "A stack has a gap if r²SCAN gives it over 0.3 eV at its one k-point. The others are averaged in, and the mean is unsound if they are the majority.", "By our own rule, a cell is partly crystallised if its cations' strongest Bragg peak is over half a perfect crystal's. Glassy ones have 0.15 to 0.4 of it, and some lie between.", "The hybrid's gaps of these glasses can miss those of real films by about 2 eV either way. Silica's is 9.9 eV against a measured 8.9 (Afanas'ev and Stesmans, 2000).", "The quick quench leaves defects in some films, such as molecules of water, or silicon with under four anions."], "this_stack": {"electron_barrier_ev": 2.703, "hole_barrier_ev": 0.985, "r2scan_gap_at_one_k_point_ev": 2.006}, "mean_of_all_stacks": {"electron_barrier_ev": 2.742, "hole_barrier_ev": 0.947, "percent_with_a_gap": 100.0}, "partly_crystallised": false, "strongest_bragg_peak_of_the_cations": 0.326, "closest_pair_across_without_hydrogen": {"atoms": "S–O", "angstrom": 3.02}, "hydrogens_on_no_anion": 0, "oxygens_with_two_or_more_hydrogens": 0, "quench_ps": 14.7, "structure_from_learned_potential": {"lattice_angstrom": [[11.0, 0.0, 0.0], [-5.5, 9.526, 0.0], [0.0, 0.0, 23.593]], "sites_fractional": [["Mo", 0.1561, 0.6517, 0.0579], ["S", 0.8235, 0.3188, 0.991], ["S", 0.8224, 0.3179, 0.123], ["Mo", 0.3235, 0.9859, 0.0571], ["S", 0.9882, 0.6534, 0.9927], ["S", 0.989, 0.6526, 0.1234], ["Mo", 0.1563, 0.1512, 0.0574], ["S", 0.8239, 0.819, 0.9914], ["S", 0.8229, 0.8188, 0.1232], ["Mo", 0.3245, 0.4848, 0.0578], ["S", 0.9898, 0.151, 0.9917], ["S", 0.9894, 0.1512, 0.1232], ["Mo", 0.4901, 0.818, 0.0575], ["S", 0.1571, 0.4838, 0.9926], ["S", 0.1563, 0.4846, 0.1234], ["Mo", 0.4909, 0.3189, 0.057], ["S", 0.1567, 0.9853, 0.9913], ["S", 0.1569, 0.9861, 0.1234], ["Mo", 0.6573, 0.6518, 0.057], ["S", 0.3237, 0.3177, 0.992], ["S", 0.3235, 0.3179, 0.1231], ["Mo", 0.823, 0.9846, 0.0572], ["S", 0.4902, 0.6516, 0.9915], ["S", 0.4912, 0.6521, 0.1234], ["Mo", 0.6565, 0.1522, 0.0569], ["S", 0.3228, 0.8174, 0.9921], ["S", 0.3235, 0.8191, 0.1234], ["Mo", 0.8215, 0.4844, 0.0574], ["S", 0.4902, 0.1523, 0.991], ["S", 0.4907, 0.1529, 0.1229], ["Mo", 0.9898, 0.8203, 0.0577], ["S", 0.6567, 0.4854, 0.9908], ["S", 0.6554, 0.4859, 0.1229], ["Mo", 0.9887, 0.3171, 0.0575], ["S", 0.6561, 0.9847, 0.9916], ["S", 0.6567, 0.9857, 0.1229], ["Sc", 0.5859, 0.1594, 0.6658], ["O", 0.9288, 0.5867, 0.4669], ["O", 0.7246, 0.7062, 0.4421], ["Sc", 0.337, 0.3306, 0.7976], ["Sc", 0.2148, 0.0367, 0.4079], ["Sc", 0.2842, 0.4892, 0.6208], ["Sc", 0.0248, 0.5053, 0.5237], ["O", 0.5465, 0.0267, 0.3441], ["Sc", 0.1724, 0.7737, 0.6269], ["Sc", 0.4626, 0.3752, 0.6664], ["O", 0.5792, 0.9839, 0.5225], ["Sc", 0.6501, 0.6739, 0.7167], ["O", 0.0127, 0.6518, 0.5733], ["O", 0.4578, 0.9353, 0.6616], ["Sc", 0.7323, 0.1988, 0.5171], ["O", 0.729, 0.386, 0.3765], ["Sc", 0.2321, 0.8009, 0.8359], ["O", 0.5726, 0.5198, 0.3476], ["Sc", 0.9039, 0.5543, 0.8326], ["O", 0.1013, 0.6068, 0.8815], ["O", 0.2527, 0.3778, 0.3269], ["O", 0.7133, 0.5223, 0.5476], ["Sc", 0.7642, 0.9819, 0.7118], ["O", 0.7351, 0.0992, 0.6451], ["Sc", 0.1575, 0.4701, 0.8355], ["O", 0.2701, 0.6561, 0.6641], ["O", 0.0756, 0.3269, 0.4081], ["Sc", 0.7123, 0.5061, 0.4497], ["O", 0.6769, 0.0691, 0.8516], ["Sc", 0.5013, 0.0851, 0.8327], ["O", 0.8993, 0.6895, 0.3514], ["O", 0.6572, 0.377, 0.6712], ["Sc", 0.7445, 0.5211, 0.3153], ["O", 0.3315, 0.1531, 0.5374], ["O", 0.7374, 0.3643, 0.8402], ["O", 0.9006, 0.1557, 0.7508], ["Sc", 0.0, 0.1848, 0.4756], ["O", 0.785, 0.662, 0.6491], ["O", 0.5361, 0.7367, 0.5446], ["Sc", 0.3927, 0.3711, 0.3803], ["O", 0.3999, 0.1921, 0.3539], ["O", 0.9925, 0.0855, 0.6458], ["O", 0.2006, 0.4002, 0.7636], ["O", 0.0472, 0.7662, 0.8076], ["O", 0.4912, 0.3963, 0.4603], ["O", 0.4423, 0.2233, 0.8053], ["O", 0.1881, 0.148, 0.7631], ["Sc", 0.8995, 0.8776, 0.629], ["Sc", 0.0918, 0.2242, 0.7153], ["Sc", 0.9608, 0.7691, 0.5187], ["O", 0.2591, 0.3007, 0.654], ["O", 0.3939, 0.6973, 0.334], ["Sc", 0.9281, 0.2135, 0.6078], ["Sc", 0.5325, 0.3248, 0.5391], ["Sc", 0.8948, 0.3342, 0.3901], ["Sc", 0.7132, 0.8931, 0.4929], ["O", 0.7841, 0.5837, 0.7717], ["O", 0.3107, 0.4283, 0.8671], ["O", 0.8437, 0.0901, 0.5362], ["Sc", 0.6378, 0.3695, 0.7675], ["Sc", 0.1077, 0.5221, 0.7171], ["O", 0.0757, 0.3761, 0.6577], ["O", 0.8743, 0.3636, 0.5804], ["O", 0.2159, 0.8659, 0.3508], ["Sc", 0.3703, 0.7125, 0.498], ["Sc", 0.8923, 0.8565, 0.3841], ["O", 0.369, 0.5323, 0.4307], ["O", 0.0793, 0.9196, 0.5802], ["O", 0.6399, 0.2933, 0.4775], ["O", 0.8696, 0.0058, 0.4317], ["O", 0.6494, 0.1881, 0.7517], ["O", 0.2165, 0.214, 0.4337], ["O", 0.9298, 0.3322, 0.4796], ["O", 0.3951, 0.1621, 0.6718], ["O", 0.8148, 0.8148, 0.5469], ["O", 0.5883, 0.8111, 0.7455], ["O", 0.2558, 0.6602, 0.7849], ["Sc", 0.5702, 0.6862, 0.386], ["Sc", 0.4057, 0.7974, 0.7279], ["Sc", 0.3955, 0.8654, 0.3838], ["O", 0.0387, 0.522, 0.3561], ["O", 0.5696, 0.178, 0.5774], ["O", 0.9794, 0.4521, 0.787], ["Sc", 0.2811, 0.0457, 0.7346], ["Sc", 0.4067, 0.0172, 0.5271], ["O", 0.2311, 0.5264, 0.5379], ["Sc", 0.3122, 0.3843, 0.497], ["Sc", 0.722, 0.0173, 0.3647], ["O", 0.0714, 0.0194, 0.3485], ["O", 0.054, 0.8664, 0.4452], ["Sc", 0.5726, 0.9088, 0.6024], ["Sc", 0.6301, 0.6424, 0.5841], ["O", 0.8859, 0.1867, 0.3312], ["Sc", 0.053, 0.6867, 0.3977], ["O", 0.9873, 0.292, 0.8671], ["O", 0.7548, 0.4629, 0.2417], ["O", 0.3618, 0.9535, 0.8836], ["O", 0.128, 0.2451, 0.545], ["Sc", 0.5714, 0.1835, 0.4009], ["Sc", 0.1894, 0.1334, 0.5946], ["Sc", 0.833, 0.5112, 0.6231], ["O", 0.7252, 0.1476, 0.426], ["O", 0.2366, 0.6929, 0.4322], ["O", 0.1365, 0.8858, 0.688], ["Sc", 0.825, 0.2414, 0.8066], ["O", 0.4341, 0.4338, 0.5699], ["O", 0.3685, 0.9389, 0.773], ["O", 0.6952, 0.8431, 0.6392], ["O", 0.8568, 0.8583, 0.7225], ["O", 0.9984, 0.6066, 0.6826], ["O", 0.4935, 0.5789, 0.6561], ["O", 0.3886, 0.0155, 0.4403], ["O", 0.3075, 0.8204, 0.555], ["Sc", 0.2168, 0.5194, 0.3746], ["Sc", 0.0744, 0.2021, 0.3455], ["Sc", 0.9571, 0.745, 0.7324], ["O", 0.5051, 0.4537, 0.7471], ["O", 0.7236, 0.8405, 0.3413], ["O", 0.5415, 0.8317, 0.4308], ["H", 0.1831, 0.8713, 0.3137], ["H", 0.4006, 0.1689, 0.3147], ["H", 0.4065, 0.6996, 0.2937], ["H", 0.7814, 0.4319, 0.2088], ["H", 0.6857, 0.0291, 0.8865], ["H", 0.0998, 0.604, 0.9224], ["H", 0.9894, 0.2297, 0.8952], ["H", 0.3338, 0.4216, 0.906]]}, "structure_after_r2scan": {"lattice_angstrom": [[11.0, 0.0, 0.0], [-5.5, 9.526, 0.0], [0.0, 0.0, 23.593]], "sites_fractional": [["Mo", 0.1163, 0.623, 0.0643], ["S", 0.783, 0.2896, 0.9976], ["S", 0.7828, 0.2894, 0.13], ["Mo", 0.2834, 0.9567, 0.0639], ["S", 0.9484, 0.6227, 0.998], ["S", 0.9491, 0.6228, 0.1302], ["Mo", 0.1161, 0.1225, 0.0641], ["S", 0.7829, 0.7895, 0.9978], ["S", 0.783, 0.7896, 0.1303], ["Mo", 0.2832, 0.4564, 0.0646], ["S", 0.9495, 0.1227, 0.9978], ["S", 0.9494, 0.1225, 0.1303], ["Mo", 0.4494, 0.7895, 0.0641], ["S", 0.1169, 0.4555, 0.9985], ["S", 0.1158, 0.4561, 0.1306], ["Mo", 0.4502, 0.2898, 0.0643], ["S", 0.1167, 0.9563, 0.9977], ["S", 0.1165, 0.9562, 0.1302], ["Mo", 0.6162, 0.6226, 0.064], ["S", 0.2834, 0.2896, 0.9984], ["S", 0.2829, 0.2891, 0.1305], ["Mo", 0.7827, 0.9561, 0.064], ["S", 0.4494, 0.6228, 0.9981], ["S", 0.4501, 0.6232, 0.1306], ["Mo", 0.6161, 0.123, 0.0639], ["S", 0.2833, 0.79, 0.9981], ["S", 0.2829, 0.7898, 0.1304], ["Mo", 0.7821, 0.4559, 0.0641], ["S", 0.45, 0.1236, 0.9978], ["S", 0.45, 0.123, 0.1304], ["Mo", 0.9498, 0.7899, 0.0641], ["S", 0.616, 0.456, 0.9976], ["S", 0.6162, 0.4565, 0.1303], ["Mo", 0.9494, 0.2892, 0.0641], ["S", 0.6159, 0.9561, 0.9977], ["S", 0.6163, 0.9563, 0.1302], ["Sc", 0.6008, 0.1699, 0.6636], ["O", 0.9402, 0.5966, 0.4644], ["O", 0.7362, 0.7166, 0.4391], ["Sc", 0.349, 0.3365, 0.7964], ["Sc", 0.2259, 0.0461, 0.4059], ["Sc", 0.296, 0.4963, 0.6178], ["Sc", 0.0363, 0.5156, 0.5207], ["O", 0.5581, 0.0379, 0.3416], ["Sc", 0.1835, 0.779, 0.625], ["Sc", 0.4746, 0.3823, 0.6651], ["O", 0.5902, 0.9946, 0.5208], ["Sc", 0.661, 0.6808, 0.7149], ["O", 0.0238, 0.6612, 0.5709], ["O", 0.4716, 0.9454, 0.6609], ["Sc", 0.7434, 0.2095, 0.5152], ["O", 0.7401, 0.3971, 0.3746], ["Sc", 0.2444, 0.8072, 0.8352], ["O", 0.5841, 0.5299, 0.3449], ["Sc", 0.9168, 0.5634, 0.8296], ["O", 0.1111, 0.6133, 0.8813], ["O", 0.2625, 0.387, 0.3241], ["O", 0.7249, 0.5333, 0.545], ["Sc", 0.7762, 0.9888, 0.7097], ["O", 0.7476, 0.1076, 0.6425], ["Sc", 0.1689, 0.4774, 0.8333], ["O", 0.2825, 0.6647, 0.6623], ["O", 0.0876, 0.3392, 0.4061], ["Sc", 0.7239, 0.5167, 0.4473], ["O", 0.6897, 0.0776, 0.8508], ["Sc", 0.5131, 0.092, 0.8323], ["O", 0.9086, 0.6972, 0.3483], ["O", 0.6701, 0.3869, 0.6695], ["Sc", 0.753, 0.5281, 0.3133], ["O", 0.3429, 0.1638, 0.5354], ["O", 0.7514, 0.3738, 0.8389], ["O", 0.9132, 0.1632, 0.7493], ["Sc", 0.0109, 0.1954, 0.4729], ["O", 0.7978, 0.6719, 0.6472], ["O", 0.5473, 0.7469, 0.5422], ["Sc", 0.4032, 0.3803, 0.3773], ["O", 0.4108, 0.201, 0.3523], ["O", 0.0031, 0.0937, 0.644], ["O", 0.2128, 0.4072, 0.7621], ["O", 0.0612, 0.7728, 0.8046], ["O", 0.5023, 0.4056, 0.4573], ["O", 0.4555, 0.231, 0.8051], ["O", 0.2031, 0.157, 0.7604], ["Sc", 0.9097, 0.8865, 0.6259], ["Sc", 0.1041, 0.2317, 0.7131], ["Sc", 0.9697, 0.7775, 0.5162], ["O", 0.2715, 0.3072, 0.651], ["O", 0.406, 0.7084, 0.3318], ["Sc", 0.9402, 0.2232, 0.6053], ["Sc", 0.5435, 0.3357, 0.5363], ["Sc", 0.9062, 0.3444, 0.3881], ["Sc", 0.7247, 0.904, 0.4904], ["O", 0.7972, 0.5909, 0.769], ["O", 0.3178, 0.4311, 0.867], ["O", 0.8552, 0.0992, 0.5335], ["Sc", 0.6494, 0.3766, 0.7661], ["Sc", 0.1199, 0.5298, 0.715], ["O", 0.0893, 0.3843, 0.6559], ["O", 0.8862, 0.3731, 0.5782], ["O", 0.2279, 0.8776, 0.349], ["Sc", 0.3817, 0.7241, 0.4959], ["Sc", 0.903, 0.8661, 0.3807], ["O", 0.3804, 0.5415, 0.4271], ["O", 0.0879, 0.9286, 0.5773], ["O", 0.6524, 0.3045, 0.4755], ["O", 0.8812, 0.0168, 0.4283], ["O", 0.6636, 0.1976, 0.7503], ["O", 0.226, 0.2241, 0.4303], ["O", 0.9405, 0.3421, 0.4774], ["O", 0.4111, 0.1716, 0.6722], ["O", 0.8239, 0.8239, 0.5444], ["O", 0.6003, 0.819, 0.7438], ["O", 0.2677, 0.6668, 0.7839], ["Sc", 0.5814, 0.6969, 0.3832], ["Sc", 0.4175, 0.8053, 0.7264], ["Sc", 0.4072, 0.8763, 0.3814], ["O", 0.049, 0.5319, 0.3534], ["O", 0.582, 0.1905, 0.5756], ["O", 0.9922, 0.4586, 0.7854], ["Sc", 0.2943, 0.0517, 0.733], ["Sc", 0.4184, 0.0276, 0.5255], ["O", 0.2427, 0.5372, 0.5353], ["Sc", 0.3236, 0.3959, 0.4937], ["Sc", 0.7337, 0.0282, 0.3622], ["O", 0.0833, 0.0285, 0.3456], ["O", 0.0635, 0.8757, 0.4425], ["Sc", 0.5844, 0.9178, 0.6008], ["Sc", 0.6403, 0.6516, 0.5817], ["O", 0.8982, 0.1982, 0.329], ["Sc", 0.0645, 0.6974, 0.395], ["O", 0.9989, 0.3, 0.8672], ["O", 0.752, 0.4465, 0.2403], ["O", 0.3756, 0.9585, 0.8841], ["O", 0.1397, 0.2572, 0.5426], ["Sc", 0.582, 0.1935, 0.399], ["Sc", 0.198, 0.142, 0.5913], ["Sc", 0.8443, 0.5204, 0.6206], ["O", 0.736, 0.1579, 0.4238], ["O", 0.2477, 0.7029, 0.4297], ["O", 0.1502, 0.894, 0.6854], ["Sc", 0.838, 0.2493, 0.805], ["O", 0.4454, 0.4457, 0.5667], ["O", 0.3816, 0.946, 0.773], ["O", 0.7051, 0.8501, 0.6373], ["O", 0.8682, 0.8663, 0.7204], ["O", 0.0104, 0.614, 0.6802], ["O", 0.5045, 0.586, 0.6544], ["O", 0.4004, 0.0249, 0.4387], ["O", 0.3196, 0.8303, 0.5535], ["Sc", 0.2279, 0.5295, 0.3714], ["Sc", 0.0859, 0.2114, 0.3442], ["Sc", 0.9692, 0.7533, 0.7294], ["O", 0.5163, 0.4606, 0.7458], ["O", 0.7345, 0.851, 0.3381], ["O", 0.5536, 0.8428, 0.4285], ["H", 0.1943, 0.888, 0.3127], ["H", 0.4107, 0.1745, 0.3134], ["H", 0.4217, 0.714, 0.2916], ["H", 0.7941, 0.3912, 0.2301], ["H", 0.6939, 0.0263, 0.8829], ["H", 0.1056, 0.6033, 0.9219], ["H", 0.0044, 0.2298, 0.8894], ["H", 0.3357, 0.42, 0.906]]}, "definitions": "The barrier for holes is the channel's valence edge less the insulator's, and that for electrons is the insulator's conduction edge less the channel's. By our own rule, the glass's valence edge passes over one filled level for every 20 anions, which in oxides usually puts it 0.2 to 0.7 eV under the highest, and with nitrogen can put it further. Its conduction edge passes over up to as many empty levels that are spread over fewer than ten atoms.", "run_times": ["r²SCAN and HSE06 on the channel in our DFT code, 2 runs (3 to 12 atoms): 8 to 30 s each on 16 vCPUs (AMD EPYC, Intel Xeon).", "melt, quench and vibrations of the glass with PET-MAD, 6 runs (105 atoms): 959 to 2,937 s each on 4 vCPUs (AMD EPYC, Intel Xeon).", "r²SCAN relaxation of the glass in our DFT code, 6 runs (105 atoms): 75 to 466 s each on 16 vCPUs (AMD EPYC, Intel Xeon).", "levels of the glass in our DFT code, once with HSE06 and twice with dielectric-dependent PBE0, 6 runs (105 atoms): 253 to 497 s each on 16 vCPUs (AMD EPYC).", "melt and quench of the film with PET-MAD, 16 runs (127 atoms): 1,315 to 2,535 s each on 4 vCPUs (AMD EPYC, Intel Xeon).", "relaxation of the sheet on the film with PET-MAD and D3, 16 runs (163 atoms): 254 to 570 s each on 4 vCPUs (AMD EPYC, Intel Xeon).", "r²SCAN+rVV10 relaxation of the stack in our DFT code, 16 runs (163 atoms): 51 to 267 s each on 16 vCPUs (AMD EPYC, Intel Xeon)."]}